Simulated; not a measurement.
{"formula": "CoSbP", "space_group": "Pbca", "property": "Bader charges", "method": {"name": "r²SCAN, with Bader's analysis of the density", "program": "our DFT code", "known_error": "In our tests on over 100 crystals, our DFT code's and VASP's mean charges of an element differed by 0.01 e in the median, and by about 0.3 e at most, in perchlorates, where our DFT code's match a calculation with all the electrons."}, "notes": ["A Bader charge is not an oxidation state: in a salt it's usually smaller, and in an alloy it also counts how the atoms share the space.", "Our own script averages the atoms' charges, and gives any maximum of the density on a bond between two like atoms of a non-metal or metalloid to those atoms.", "The values leave out spin–orbit coupling.", "The remaining notes are on the crystal's structure and ground state.", "r²SCAN puts the magnetic metals Cr, Fe and Co too low in energy beside many of their compounds, so one that has been made can seem unstable, most of all where that element is among its competing phases."], "caution": "The crystal's structure or ground state is in some doubt; see the notes after the results.", "structure": {"cell": {"a": 5.939, "b": 5.973, "c": 10.941}, "sites": [["Co", "8c", 0.0149, 0.1168, 0.101], ["Sb", "8c", 0.1196, 0.0025, 0.3241], ["P", "8c", 0.1474, 0.7257, 0.5689]], "relaxed_in": "r²SCAN", "starting_structure": "a calculated one from the Alexandria database"}, "values": {"mean_charges_e": {"Co": -0.01, "Sb": 0.38, "P": -0.38}, "mean_basin_volumes_Å3": {"Co": 11.4, "Sb": 20.6, "P": 16.5}}, "ground_state": {"method": "r²SCAN", "program": "our DFT code", "energy_above_hull_meV_per_atom": 43, "magnetic_order": "none"}, "notes_on_the_results": {"notes": ["The remaining notes are on the crystal's structure and ground state.", "Without spin–orbit coupling, a narrow gap in r²SCAN of a compound of Sb, Te, Hg or Tl can be too wide as well as too narrow."]}, "run_times": {"this_property": ["Our DFT code, r²SCAN single point with Bader charges (24 atoms, 100 k-points): 26 s on 16 vCPUs (AMD EPYC)."]}}